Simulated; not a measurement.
{"formula": "LiCaYS3", "space_group": "C2/m", "property": "Bader charges", "method": {"name": "r²SCAN, with Bader's analysis of the density", "program": "our DFT code", "known_error": "In our tests on over 100 crystals, our DFT code's and VASP's mean charges of an element differed by 0.01 e in the median, and by about 0.3 e at most, in perchlorates, where our DFT code's match a calculation with all the electrons."}, "notes": ["Sites are numbered by element in the order of the structure's list, and are given only where an element's atoms differ by 0.05 e or more.", "A Bader charge is not an oxidation state: in a salt it's usually smaller, and in an alloy it also counts how the atoms share the space.", "Our own script averages the atoms' charges, and gives any maximum of the density on a bond between two like atoms of a non-metal or metalloid to those atoms.", "The remaining notes are on the crystal's structure and ground state.", "The gap in r²SCAN is typically 20 to 30% too narrow, by our tests."], "values": {"mean_charges_e": {"Li": 0.89, "Ca": 1.55, "Y": 2.02, "S": -1.49}, "charges_of_unlike_sites_e": {"S1": -1.55, "S2": -1.56, "S3": -1.46, "S4": -1.45}, "mean_basin_volumes_Å3": {"Li": 3.7, "Ca": 13.9, "Y": 14.1, "S": 31.9}}, "structure": {"cell": {"a": 16.785, "b": 3.868, "c": 8.095, "beta": 104.28}, "sites": [["Li", "4i", -0.0011, 0, 0.7], ["Ca", "4i", 0.3692, 0, 0.9359], ["Y", "4i", 0.3339, 0, 0.4063], ["S", "2a", 0, 0, 0], ["S", "2d", 0, 0.5, 0.5], ["S", "4i", 0.1664, 0, 0.352], ["S", "4i", 0.1766, 0, 0.8291]], "relaxed_in": "r²SCAN", "starting_structure": "a calculated one from the Open Quantum Materials Database"}, "ground_state": {"method": "r²SCAN", "program": "our DFT code", "energy_above_hull_meV_per_atom": 40, "magnetic_order": "none"}, "run_times": {"this_property": ["Our DFT code, r²SCAN single point with Bader charges (12 atoms, 160 k-points): 24 s on 4 vCPUs (Intel Xeon)."]}}